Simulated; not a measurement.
{"formula": "MgRhPd6", "space_group": "P4/mmm", "property": "relaxed structure and formation energy", "method": {"name": "r²SCAN", "program": "dft", "known_error": "On alloys and other crystals with few anions or none in our tests, it missed measured formation enthalpies by 0.05 eV per atom and volumes by 1.5% on average. Its competing phases and elements may have used any of our builds. Put on one zero, their energies agreed within 0.13 meV per atom in nine of ten, but about one magnetic run in fifty ended in another state."}, "notes": ["A learned potential took the relaxation's first steps, and DFT finished it. No distortion of lower symmetry was looked for, except any that an order of spins or orbitals brings, so the crystal may be unstable against one.", "The hull is built from a list of measured and predicted phases of these elements, in the same method. Most of those were relaxed by a learned potential and then loosely by DFT, which in a few left the potential's cell as it was.", "In our tests the cohesive energies of 22 transition metals missed by 0.4 eV per atom on average, and a compound carries its elements' errors in proportion.", "The states at the Fermi level are averaged over about 0.1 eV.", "A label such as Pd1 counts that element's sites, in the structure's order.", "The formation energy is relative to hcp Mg, fcc Rh and fcc Pd (ferromagnetic in r²SCAN, unlike the real metal; the moments lower that metal by about 10 meV per Pd atom).", "Our list of phases has no other structure of this formula, so none was compared.", "The calculation leaves out spin–orbit coupling, which is strong on Rh, and can change or remove the moments, and with them the order and any gap.", "r²SCAN can give a metal moments that are too large, or that the real one lacks, and can choose the wrong order."], "structure": {"cell": {"a": 3.899, "c": 7.866}, "sites": [["Mg", "1a", 0, 0, 0], ["Rh", "1b", 0, 0, 0.5], ["Pd", "1c", 0.5, 0.5, 0], ["Pd", "1d", 0.5, 0.5, 0.5], ["Pd", "4i", 0, 0.5, 0.2532]], "relaxed_in": "r²SCAN", "before_relaxation": {"source": "a calculated one from the Alexandria database", "space_group": "P4/mmm", "cell": {"a": 3.936, "c": 7.925}, "sites": [["Mg", "1a", 0, 0, 0], ["Rh", "1b", 0, 0, 0.5], ["Pd", "1c", 0.5, 0.5, 0], ["Pd", "1d", 0.5, 0.5, 0.5], ["Pd", "4i", 0, 0.5, 0.2528]]}}, "values": {"formation_energy_eV_per_atom": -0.204, "energy_above_hull_meV_per_atom": 53, "cohesive_energy_eV_per_atom": 4.17, "band_gap_eV": 0.0, "states_at_fermi_level_per_eV_per_atom": 0.92, "unenhanced_sommerfeld_coefficient_mJ_per_K2_per_mol_of_atoms": 2.17, "density_g_per_cm3": 10.63, "volume_Å3_per_atom": 14.95, "magnetic_order": "ferromagnetic", "kind_of_order_is_decided_in_this_method": true, "net_moment_μB_per_formula_unit": 2.63, "dimensions_of_bonding": 3, "is_polar": false, "nearest_neighbours_Å": {"Pd–Pd": 2.75, "Rh–Pd": 2.75, "Mg–Pd": 2.76}, "neighbours": {"Mg": "12 Pd (4 at 2.76 and 8 at 2.79 Å) [cuboctahedron]", "Rh": "12 Pd (8 at 2.75 and 4 at 2.76 Å) [cuboctahedron]", "Pd1": "4 Mg at 2.76 Å and 8 Pd at 2.79 Å [cuboctahedron]", "Pd2": "8 Pd at 2.75 Å and 4 Rh at 2.76 Å [cuboctahedron]", "Pd3": "2 Rh at 2.75 Å, 8 Pd (2 at 2.75, 4 at 2.76 and 2 at 2.79 Å) and 2 Mg at 2.79 Å [cuboctahedron]"}, "shortest_distances_of_other_pairs_Å": {"Mg–Mg": 3.9, "Rh–Rh": 3.9, "Mg–Rh": 3.93}, "lowest_mixture_of_other_formulas": [{"formula": "MgPd7", "space_group": "Fm-3m", "share_of_atoms": 0.5, "formation_energy_eV_per_atom": -0.263, "structure_is_by_analogy": true}, {"formula": "MgPd5", "space_group": "Cmmm", "share_of_atoms": 0.375, "formation_energy_eV_per_atom": -0.334, "structure_is_from": "Alexandria"}, {"formula": "Rh", "share_of_atoms": 0.125}], "energy_above_that_mixture_meV_per_atom": 53}, "run_times": {"relaxation_and_ground_state": ["The learned potential PET-MAD, first guess at the structure, which DFT may not use (8 atoms): 11 s on 4 vCPUs (AMD EPYC).", "r²SCAN single point, 12 runs: from 11 s (8 atoms, 384 k-points, light settings) to 55 s (16 atoms, 200 k-points, spin-polarised, light settings) on 4 vCPUs (AMD EPYC), summing to 5.3 min.", "r²SCAN single point, 5 runs (spin-polarised): from 17 s (16 atoms, 192 k-points, light settings) to 60 s (32 atoms, 196 k-points) on 16 vCPUs (AMD EPYC), summing to 2.4 min.", "r²SCAN relaxation, 4 runs (spin-polarised): from 12 s (8 atoms, 294 k-points, 5 steps) to 1.7 min (32 atoms, 196 k-points, 5 steps) on 16 vCPUs (AMD EPYC), summing to 2.5 min.", "r²SCAN single point (16 atoms, 392 k-points, spin-polarised): 2.2 min on 16 vCPUs (AMD EPYC).", "r²SCAN single point (32 atoms, 196 k-points, spin-polarised): 5.2 min on 32 vCPUs (AMD EPYC).", "r²SCAN relaxation (32 atoms, 196 k-points, spin-polarised, 5 steps): 20 min on 32 vCPUs (AMD EPYC).", "r²SCAN single point with band energies (8 atoms, 784 k-points, bands at 186 k-points, spin-polarised): 17 s on 16 vCPUs (AMD EPYC).", "Together these used 16 vCPU-hours."]}}